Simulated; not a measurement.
{"formula": "Lu2MoO6", "space_group": "C2/c", "property": "dielectric response", "method": {"name": "r²SCAN perturbation theory, at 0 K", "program": "dft", "known_error": "In our tests against measurements, in r²SCAN, electronic permittivities under 5, in transition metals' compounds, were typically 10% off (4 crystals), and static ones under 20 were 4% off (85, mostly measured at room temperature)."}, "notes": ["The indices and the reflectance, at normal incidence, hold well below the gap and above the vibrations, and the polarisability is by Clausius and Mossotti's relation. A single permittivity is a mean over directions, and the single index and the reflectance follow from the mean electronic permittivity. The principal indices are listed lowest first, and the birefringence is their spread.", "Tensors have x along a and y in the plane of a and b, and a Born tensor is that of the atom at its site's listed position, with a row for each direction of the field. An element's sites are numbered in the structure's order.", "The listed frequencies are harmonic, at Γ and transverse, with each degenerate set given once. Stability away from Γ wasn't calculated.", "The remaining notes are on the crystal's structure and ground state.", "The gap in r²SCAN is typically 20 to 30% too narrow, by our tests."], "caution": "Some of these results are doubtful; see the notes after them.", "structure": {"cell": {"a": 16.21, "b": 10.865, "c": 5.258, "beta": 108.73}, "sites": [["Lu", "4e", 0, 0.1055, 0.25], ["Lu", "4e", 0, 0.638, 0.25], ["Lu", "8f", 0.1663, 0.1164, 0.8761], ["Mo", "8f", 0.1553, 0.3616, 0.4375], ["O", "8f", 0.0706, 0.2338, 0.58], ["O", "8f", 0.0795, 0.4705, 0.487], ["O", "8f", 0.0913, 0.0207, 0.0793], ["O", "8f", 0.1065, 0.2809, 0.1261], ["O", "8f", 0.2281, 0.2961, 0.7456], ["O", "8f", 0.2384, 0.4493, 0.3623]], "relaxed_in": "r²SCAN", "starting_structure": "a calculated one from the Materials Project"}, "values": {"static_permittivity": 18.0, "electronic_permittivity": 4.58, "ionic_permittivity": 13.4, "refractive_index": 2.14, "principal_refractive_indices": [2.089, 2.154, 2.176], "birefringence": 0.087, "reflectance_below_the_gap": 0.132, "electronic_polarisability_Å3_per_formula_unit": 14.2, "static_permittivity_tensor": [[22.5, 0, -1.6], [0, 13.9, 0], [-1.6, 0, 17.7]], "electronic_permittivity_tensor": [[4.73, 0, 0.03], [0, 4.37, 0], [0.03, 0, 4.64]], "born_charges_e": [{"site": "Lu1", "mean": 3.95, "tensor": [[4.18, 0, 0.26], [0, 3.93, 0], [0.5, 0, 3.73]]}, {"site": "Lu2", "mean": 4.22, "tensor": [[4.79, 0, -0.1], [0, 3.49, 0], [0.19, 0, 4.39]]}, {"site": "Lu3", "mean": 4.15, "tensor": [[3.91, -0.13, 0.2], [0.24, 4.2, -0.58], [-0.44, 0.14, 4.33]]}, {"site": "Mo", "mean": 5.3, "tensor": [[5.84, 0.2, -0.3], [0.37, 4.76, -0.3], [0.13, -0.16, 5.31]]}, {"site": "O1", "mean": -2.5, "tensor": [[-2.6, 0.05, 0.08], [0.03, -2.6, -0.02], [-0.02, -0.07, -2.3]]}, {"site": "O2", "mean": -2.01, "tensor": [[-2.6, 1.18, 0.38], [1.08, -2.28, 0.01], [0.31, -0.1, -1.17]]}, {"site": "O3", "mean": -2.6, "tensor": [[-2.88, 0.01, 0.22], [-0.03, -2.44, 0.19], [0.34, 0.11, -2.47]]}, {"site": "O4", "mean": -2.13, "tensor": [[-1.34, -0.21, -0.37], [-0.04, -1.7, -0.78], [-0.49, -0.79, -3.37]]}, {"site": "O5", "mean": -2.15, "tensor": [[-1.68, 0.35, -0.81], [0.22, -1.74, 0.82], [-0.76, 0.7, -3.04]]}, {"site": "O6", "mean": -2.14, "tensor": [[-3.14, -0.9, 0.52], [-1.16, -1.92, 0.12], [0.58, 0.24, -1.36]]}], "infrared_active_frequencies_cm-1": [74, 83, 89, 97, 100, 117, 128, 131, 139, 141, 150, 157, 166, 168, 174, 190, 209, 210, 229, 234, 249, 264, 270, 279, 298, 332, 333, 343, 361, 376, 384, 388, 406, 429, 446, 460, 473, 480, 509, 524, 535, 585, 647, 708, 718, 742, 759, 787, 803, 847, 859], "permittivity_that_each_adds": [1.07, 0.0, 0.5, 0.02, 0.01, 0.04, 1.13, 0.01, 0.7, 0.33, 1.74, 0.13, 0.1, 0.22, 1.44, 0.07, 0.03, 0.14, 0.14, 0.64, 0.24, 0.68, 0.1, 0.36, 0.6, 0.19, 0.36, 0.03, 0.06, 0.05, 0.11, 0.05, 0.04, 0.2, 0.04, 0.01, 0.39, 0.2, 0.08, 0.28, 0.02, 0.02, 0.0, 0.15, 0.34, 0.0, 0.18, 0.06, 0.13, 0.01, 0.02], "other_optical_frequencies_cm-1": [72, 76, 87, 98, 100, 102, 111, 114, 121, 124, 130, 139, 155, 165, 166, 185, 188, 189, 195, 206, 208, 234, 254, 277, 278, 287, 294, 319, 339, 349, 379, 384, 388, 401, 408, 418, 420, 445, 452, 455, 509, 516, 524, 540, 606, 624, 731, 734, 750, 773, 799, 845, 870, 879], "highest_polar_longitudinal_frequency_cm-1": 880}, "ground_state": {"method": "r²SCAN", "program": "dft", "energy_above_hull_meV_per_atom": 0, "magnetic_order": "none"}, "notes_on_the_results": {"notes": ["The k-mesh may be coarse for the vibrations. It wasn't refined further, since a small error in their forces would change the static permittivity by under 4%.", "Of the 13.4 that the ions add to the mean permittivity, 1.74 comes from the vibration at 150 cm⁻¹ (kinetic energy 45% Lu, 38% O and 18% Mo), 1.44 from that at 174 cm⁻¹ (50% Lu and 47% O) and 1.13 from that at 128 cm⁻¹ (78% Lu and 14% O). The lowest vibration that adds 0.1 or more is at 74 cm⁻¹ (65% Lu, 18% Mo and 17% O), and adds 1.07. The polar vibrations' mean frequency, weighted by what each adds and taken over inverse squares, is 151 cm⁻¹.", "The lowest optical vibration's kinetic energy is 86% Lu, and the highest one's 87% O and 13% Mo.", "The structure's symmetry forbids piezoelectricity.", "The remaining notes are on the crystal's structure and ground state.", "Learned potentials relaxed some other structures of this formula and put them higher, and DFT didn't calculate them, so one may still be lower."]}, "run_times": {"this_property": ["r²SCAN DFPT Γ-point phonons, permittivity and Born charges with their ground state (36 atoms, 40 k-points, further k-points of its own for the field's response): 2.2 min on 16 vCPUs (AMD EPYC)."]}}